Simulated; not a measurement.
{"formula": "HfTiGe2Sb2", "space_group": "P4mm", "property": "Mössbauer parameters", "of": {"nucleus": "121Sb"}, "method": {"name": "r²SCAN", "program": "dft", "known_error": "In our tests its isomer shifts missed 16 measured ones by 0.5 mm/s on average, and its quadrupole couplings missed 83 measured ones of various elements, three of them Sb's, by 10% in the median."}, "notes": ["The parameters are for atoms at rest. Velocities are for the γ ray of 37.13 keV. The coupling is eQVzz, for the ground level's tabulated quadrupole moment Q of −543 mb (Stone, IAEA, INDC(NDS)-0833, 2021). A site's number counts its element's sites in the structure's order.", "The isomer shift is against InSb, from the density at the nucleus by a straight line that is fitted to the measured shifts of 16 sites. In our tests that line put InSb itself at +0.47 mm/s, and not at zero. How well it ranks similar crystals hasn't been tested.", "Spin–orbit coupling is left out, which can move the gradients at and beside Hf and Sb. In our tests it moved some heavy elements' by next to nothing, and Bi's in Bi₂Se₃ by over half."], "values": {"sites": {"Sb1": {"isomer_shift_mm_per_s": -0.13, "quadrupole_coupling_mm_per_s": -3.02, "Vzz_1e21_V_per_m2": 6.9, "asymmetry": 0, "Vzz_axis": "along c (towards a neighbouring Hf)"}, "Sb2": {"isomer_shift_mm_per_s": 0.55, "quadrupole_coupling_mm_per_s": -3.37, "Vzz_1e21_V_per_m2": 7.69, "asymmetry": 0, "Vzz_axis": "along c (towards a neighbouring Ti)"}}, "mean_isomer_shift_mm_per_s": 0.21}, "structure": {"cell": {"a": 3.751, "c": 8.426}, "sites": [["Hf", "1a", 0, 0, 0], ["Ti", "1b", 0.5, 0.5, 0.4952], ["Ge", "2c", 0.5, 0, 0.2553], ["Sb", "1a", 0, 0, 0.6251], ["Sb", "1b", 0.5, 0.5, 0.8527]], "relaxed_in": "r²SCAN", "starting_structure": "a calculated one from the Open Quantum Materials Database"}, "ground_state": {"method": "r²SCAN", "program": "dft", "energy_above_hull_meV_per_atom": 17, "magnetic_order": "none"}, "notes_on_the_results": {"notes": ["By Löwdin's projections, Sb1's valence shell holds 1.65 s and 3.47 p electrons, of which the p orbital along the axis of Vzz holds 1.11 electrons, and the two across it 1.18 each on average; Sb2's valence shell holds 1.57 s and 3.47 p electrons, of which the p orbital along the axis of Vzz holds 1.14 electrons, and the two across it 1.17 each on average. These counts move charge from anions to cations, so they compare only between sites with like neighbours, and to about 0.03 electron. In our tests an imbalance of under 0.2 electron followed the gradient poorly. In a few test crystals an s electron was worth about −19 mm/s of shift, and a p electron +1."]}, "run_times": {"this_property": ["r²SCAN single point with electric field gradients (6 atoms, 3,388 k-points): 22 s on 16 vCPUs (AMD EPYC).", "r²SCAN single point with electric field gradients (6 atoms, 1,568 k-points): 36 s on 4 vCPUs (AMD EPYC).", "r²SCAN single point (6 atoms, 726 k-points): 28 s on 4 vCPUs (AMD EPYC).", "Together these used 10 vCPU-minutes."]}}